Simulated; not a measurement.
{"formula": "Cs2SeS", "space_group": "P2_1/c", "property": "band gap", "method": {"name": "HSE06, without phonons or spin–orbit coupling, but for the values that name the coupling", "program": "dft", "known_error": "In our tests on 150 semiconductors to which it gave 1 to 4 eV, HSE06 missed the measured gap by 0.3 eV on average, and was up to about 1 eV too narrow in ionic ones."}, "notes": ["HSE06's band edges were sought on its k-mesh, at points where the ground state's bands lie at or near their edges, and where its own levels pointed to a narrower gap. So a place that symmetry doesn't fix is usually taken from those bands, and is only rough.", "Coordinates of k are in the reciprocal axes of the conventional cell."], "caution": "The crystal's structure or ground state is in some doubt; see the notes after the results.", "structure": {"cell": {"a": 8.595, "b": 5.982, "c": 12.328, "beta": 95.68}, "sites": [["Cs", "4e", -0.0009, 0.2188, 0.1195], ["Cs", "4e", 0.4324, 0.5326, 0.8483], ["Se", "4e", 0.3475, 0.549, 0.5541], ["S", "4e", 0.1929, 0.7117, 0.1404]], "relaxed_in": "r²SCAN+rVV10", "starting_structure": "a calculated one from the Alexandria database"}, "values": {"band_gap_eV": 2.78, "gap_type": "indirect", "valence_top_at": "Γ", "conduction_bottom_at": "zone-boundary point k = (0.5, 0, 0)", "least_direct_gap_eV": 2.93, "least_direct_gap_at": "near k = (0.4, 0, 0.16)", "band_gap_with_spin_orbit_eV": 2.77}, "ground_state": {"method": "r²SCAN+rVV10", "program": "dft", "energy_above_hull_meV_per_atom": 39, "band_gap_eV": 2.05, "magnetic_order": "none"}, "notes_on_the_results": {"notes": ["The gap with spin–orbit coupling is HSE06's, less the 0.01 eV that the coupling takes from the gap in r²SCAN on this structure.", "The remaining notes are on the crystal's structure and ground state.", "The crystal's relaxation moved far from the starting structure."]}, "run_times": {"this_property": ["HSE06 single point with band energies (16 atoms, 18 k-points, bands at 8 k-points): 59 s on 32 vCPUs (Intel Xeon).", "r²SCAN single point, 2 runs (16 atoms): 14 s (18 k-points) and 26 s (60 k-points) on 4 vCPUs (Intel Xeon).", "r²SCAN single point with band energies, 2 runs (16 atoms, 18 k-points): 30 s (bands at 29 k-points) and 2.2 min (bands at 88 k-points) on 4 vCPUs (Intel Xeon Platinum 8375C).", "r²SCAN single point with band energies (16 atoms, 18 k-points, bands at 14 k-points): 8 s on 16 vCPUs (Intel Xeon).", "r²SCAN+SOC single point with band energies (16 atoms, 18 k-points, with a search for the band edges over many further k-points): 27 s on 16 vCPUs (Intel Xeon).", "Together these used 54 vCPU-minutes.", "Of these, the runs added for a study of the band edges with spin–orbit coupling (methods run: r²SCAN, r²SCAN+SOC) used 23 vCPU-minutes.", "A calculation may also rest on runs that weren't added for it."]}}